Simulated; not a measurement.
{"series": "Ions by the loss of OH from PHₙ(OH), in the gas", "what_changes": "the number of H ligands, n", "about": "These values are gathered from the members' own records, and the series may have further members that aren't given here. A pair of members is compared in the methods that have both. The methods disagree on it if two put it in opposite orders, each by more than any stated margin, and it's otherwise too close to tell if one is within that margin. Signs are counted likewise. A percentage is null where the mean size is within the margin. Agreement between methods doesn't show that they're right.", "quantities": [{"quantity": "the threshold at 0 K of dissociative attachment, with the electron on what is lost, in eV", "methods_and_checks": ["A threshold is the least energy that an electron has to bring for the parts at rest, with no barrier or resonance calculated, and a negative one means that the step gives out energy. Single points in PySCF, in a triple-zeta basis with diffuse functions (quadruple zeta for CCSD(T)), on ωB97X-D3(BJ) structures, with a shared spin–orbit shift and, unless the value is vertical, zero-point energy. A member may never have been made. Each ion has the lowest form that any start reached. Other isomers weren't searched for, and may lie lower. Thresholds of attachment aren't checked against measurements."], "members": [{"member": "e⁻ + P(OH) → P + OH⁻", "ωB97M-V": 2.12, "PBE0-D3(BJ)": 2.18, "r²SCAN-D4": 2.15, "B2GP-PLYP-D3(BJ)": 1.96, "CCSD(T)": 1.85}, {"member": "e⁻ + PH(OH) → PH + OH⁻", "ωB97M-V": 2.16, "PBE0-D3(BJ)": 2.16, "r²SCAN-D4": 2.11, "B2GP-PLYP-D3(BJ)": 2.01, "CCSD(T)": 1.96}, {"member": "e⁻ + PH2(OH) → PH2 + OH⁻", "ωB97M-V": 2.11, "PBE0-D3(BJ)": 2.07, "r²SCAN-D4": 1.96, "B2GP-PLYP-D3(BJ)": 1.97, "CCSD(T)": 1.97}], "agreement": {"margin": 0.05, "all methods": {"on_each_member's_sign": {"agree": 3, "disagree": 0}, "on_each_pair's_order": {"agree": 0, "disagree": 1, "too_close_to_tell": 2}}, "PBE0-D3(BJ) against ωB97M-V": {"on_each_member's_sign": {"agree": 3, "disagree": 0}, "on_each_pair's_order": {"agree": 0, "disagree": 0, "too_close_to_tell": 3}, "mean_difference": 0.00667, "mean_absolute_difference_as_percent_of_the_mean_size": 1.6, "mean_absolute_difference_in_changes_between_members_as_percent_of_their_mean_size": null}, "r²SCAN-D4 against ωB97M-V": {"on_each_member's_sign": {"agree": 3, "disagree": 0}, "on_each_pair's_order": {"agree": 0, "disagree": 0, "too_close_to_tell": 3}, "mean_difference": -0.0567, "mean_absolute_difference_as_percent_of_the_mean_size": 3.6, "mean_absolute_difference_in_changes_between_members_as_percent_of_their_mean_size": null}, "B2GP-PLYP-D3(BJ) against ωB97M-V": {"on_each_member's_sign": {"agree": 3, "disagree": 0}, "on_each_pair's_order": {"agree": 0, "disagree": 0, "too_close_to_tell": 3}, "mean_difference": -0.15, "mean_absolute_difference_as_percent_of_the_mean_size": 7.0, "mean_absolute_difference_in_changes_between_members_as_percent_of_their_mean_size": null}, "CCSD(T) against ωB97M-V": {"on_each_member's_sign": {"agree": 3, "disagree": 0}, "on_each_pair's_order": {"agree": 0, "disagree": 0, "too_close_to_tell": 3}, "mean_difference": -0.203, "mean_absolute_difference_as_percent_of_the_mean_size": 9.5, "mean_absolute_difference_in_changes_between_members_as_percent_of_their_mean_size": null}}}, {"quantity": "the threshold at 0 K of dissociative ionisation, in eV", "methods_and_checks": ["A threshold is the least energy that an electron has to bring for the parts at rest, with no barrier or resonance calculated, and a negative one means that the step gives out energy. Single points in PySCF, in a triple-zeta basis with diffuse functions (quadruple zeta for CCSD(T)), on ωB97X-D3(BJ) structures, with a shared spin–orbit shift and, unless the value is vertical, zero-point energy. A member may never have been made. Each ion has the lowest form that any start reached. Other isomers weren't searched for, and may lie lower. The check that follows covers only the members that are marked as within it. On 16 measured thresholds of dissociative ionisation (of halomethanes, three hydrides and three carbonyls), ωB97M-V is off by a mean of 0.25 eV (2.1%), which passes the limit of 3% that was set beforehand, as do its trends."], "members": [{"member": "e⁻ + P(OH) → P⁺ + OH + 2 e⁻", "ωB97M-V": 14.07, "PBE0-D3(BJ)": 14.28, "r²SCAN-D4": 14.38, "B2GP-PLYP-D3(BJ)": 14.05, "CCSD(T)": 14.12}, {"member": "e⁻ + PH(OH) → PH⁺ + OH + 2 e⁻", "ωB97M-V": 13.83, "PBE0-D3(BJ)": 13.99, "r²SCAN-D4": 14.11, "B2GP-PLYP-D3(BJ)": 13.8, "CCSD(T)": 13.87}, {"member": "e⁻ + PH2(OH) → PH2⁺ + OH + 2 e⁻", "ωB97M-V": 13.5, "PBE0-D3(BJ)": 13.64, "r²SCAN-D4": 13.73, "B2GP-PLYP-D3(BJ)": 13.5, "CCSD(T)": 13.54}], "agreement": {"margin": 0.05, "all methods": {"on_each_member's_sign": {"agree": 3, "disagree": 0}, "on_each_pair's_order": {"agree": 3, "disagree": 0}}, "PBE0-D3(BJ) against ωB97M-V": {"on_each_member's_sign": {"agree": 3, "disagree": 0}, "on_each_pair's_order": {"agree": 3, "disagree": 0}, "mean_difference": 0.17, "mean_absolute_difference_as_percent_of_the_mean_size": 1.2, "mean_absolute_difference_in_changes_between_members_as_percent_of_their_mean_size": 12.3}, "r²SCAN-D4 against ωB97M-V": {"on_each_member's_sign": {"agree": 3, "disagree": 0}, "on_each_pair's_order": {"agree": 3, "disagree": 0}, "mean_difference": 0.273, "mean_absolute_difference_as_percent_of_the_mean_size": 2.0, "mean_absolute_difference_in_changes_between_members_as_percent_of_their_mean_size": 14.0}, "B2GP-PLYP-D3(BJ) against ωB97M-V": {"on_each_member's_sign": {"agree": 3, "disagree": 0}, "on_each_pair's_order": {"agree": 3, "disagree": 0}, "mean_difference": -0.0167, "mean_absolute_difference_as_percent_of_the_mean_size": 0.1, "mean_absolute_difference_in_changes_between_members_as_percent_of_their_mean_size": 5.3}, "CCSD(T) against ωB97M-V": {"on_each_member's_sign": {"agree": 3, "disagree": 0}, "on_each_pair's_order": {"agree": 3, "disagree": 0}, "mean_difference": 0.0433, "mean_absolute_difference_as_percent_of_the_mean_size": 0.3, "mean_absolute_difference_in_changes_between_members_as_percent_of_their_mean_size": 1.8}}}, {"quantity": "the threshold at 0 K of dissociative attachment, with the electron on what remains, in eV", "methods_and_checks": ["A threshold is the least energy that an electron has to bring for the parts at rest, with no barrier or resonance calculated, and a negative one means that the step gives out energy. Single points in PySCF, in a triple-zeta basis with diffuse functions (quadruple zeta for CCSD(T)), on ωB97X-D3(BJ) structures, with a shared spin–orbit shift and, unless the value is vertical, zero-point energy. A member may never have been made. Each ion has the lowest form that any start reached. Other isomers weren't searched for, and may lie lower. Thresholds of attachment aren't checked against measurements."], "members": [{"member": "e⁻ + P(OH) → P⁻ + OH", "ωB97M-V": 3.04, "PBE0-D3(BJ)": 2.99, "r²SCAN-D4": 3.0, "B2GP-PLYP-D3(BJ)": 3.04, "CCSD(T)": 2.95}, {"member": "e⁻ + PH(OH) → PH⁻ + OH", "ωB97M-V": 2.84, "PBE0-D3(BJ)": 2.78, "r²SCAN-D4": 2.74, "B2GP-PLYP-D3(BJ)": 2.84, "CCSD(T)": 2.77}, {"member": "e⁻ + PH2(OH) → PH2⁻ + OH", "ωB97M-V": 2.59, "PBE0-D3(BJ)": 2.5, "r²SCAN-D4": 2.45, "B2GP-PLYP-D3(BJ)": 2.6, "CCSD(T)": 2.53}], "agreement": {"margin": 0.05, "all methods": {"on_each_member's_sign": {"agree": 3, "disagree": 0}, "on_each_pair's_order": {"agree": 3, "disagree": 0}}, "PBE0-D3(BJ) against ωB97M-V": {"on_each_member's_sign": {"agree": 3, "disagree": 0}, "on_each_pair's_order": {"agree": 3, "disagree": 0}, "mean_difference": -0.0667, "mean_absolute_difference_as_percent_of_the_mean_size": 2.4, "mean_absolute_difference_in_changes_between_members_as_percent_of_their_mean_size": 8.9}, "r²SCAN-D4 against ωB97M-V": {"on_each_member's_sign": {"agree": 3, "disagree": 0}, "on_each_pair's_order": {"agree": 3, "disagree": 0}, "mean_difference": -0.0933, "mean_absolute_difference_as_percent_of_the_mean_size": 3.3, "mean_absolute_difference_in_changes_between_members_as_percent_of_their_mean_size": 22.2}, "B2GP-PLYP-D3(BJ) against ωB97M-V": {"on_each_member's_sign": {"agree": 3, "disagree": 0}, "on_each_pair's_order": {"agree": 3, "disagree": 0}, "mean_difference": 0.00333, "mean_absolute_difference_as_percent_of_the_mean_size": 0.1, "mean_absolute_difference_in_changes_between_members_as_percent_of_their_mean_size": 2.2}, "CCSD(T) against ωB97M-V": {"on_each_member's_sign": {"agree": 3, "disagree": 0}, "on_each_pair's_order": {"agree": 3, "disagree": 0}, "mean_difference": -0.0733, "mean_absolute_difference_as_percent_of_the_mean_size": 2.6, "mean_absolute_difference_in_changes_between_members_as_percent_of_their_mean_size": 6.7}}}]}